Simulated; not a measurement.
{"title": "PH₃(g) + Cl* → PH₂* + HCl(g), at a surface In atom at the trench's edge on InAs(001)-β2(2×4)", "sort": "exchange with a surface group", "process": "epitaxy on InAs from the vapour, or its doping, pretreatment or contamination", "equation": "PH₃(g) + Cl* → PH₂* + HCl(g)", "surface": "InAs(001)-β2(2×4): two As dimers on top and one in a trench. It is clean but for the reacting site. The site is a threefold atom at the trench's edge and the dimer atom that it bears (In and As), of which the first bears Cl and the second H. The step takes place at the first of those two atoms. In the equation, * marks a group on the surface.", "molecules": ["phosphine"], "series": [{"series": "exchange with a surface group, as the crystal changes (reaction: PH₃(g) + Cl* → PH₂* + HCl(g); face: (001)-β2(2×4); cover of the other sites: none; site: a threefold atom at the trench's edge and the dimer atom that it bears; other atom's group: H)", "what_changes": "the crystal", "here": "InAs, at a surface In atom at the trench's edge"}, {"series": "exchange with a surface group, as the reaction changes (crystal: InAs; face: (001)-β2(2×4); cover of the other sites: none; other atom's group: H; at a surface In atom at the trench's edge)", "what_changes": "the reaction", "here": "PH₃(g) + Cl* → PH₂* + HCl(g)"}], "method": {"slab": "The slab has 7 atomic layers, and was built at the bulk's r²SCAN+rVV10 lattice constants. Its lowest two layers are held, as is the underside's ending of H on three dangling bonds in four. The top's reconstruction and cover were chosen, and weren't tested against others. For this record DFT relaxed all but the 56 held atoms of the slab's 126 (In₄₄As₅₆H₂₅Cl), in a periodic cell of 17.20 by 17.20 Å at 90° (2.96 nm²) that is 25 Å high.", "dft": "Plane-wave PAW DFT in our DFT code, with a cutoff of 510 eV (around which the plane waves fade out), the single k-point (0.25, 0.25), Gaussian smearing of 0.02 eV and a dipole correction. Each gas is one molecule in a box, at the same cutoff. Structures were converged on r²SCAN+rVV10's own forces, to 0.03 eV/Å unless a doubt says otherwise, by our optimiser, in which a learned potential only chooses the next point. Each energy is then a single point with a search for lower electronic states, magnetic ones included. The values in HSE06-D3(BJ), rev-vdW-DF2 and RPBE are such single points on r²SCAN+rVV10's structures, and not those methods' own minima or saddles. RPBE has no dispersion term, so can put a state that dispersion binds, as it does a large adsorbed molecule, far too high.", "search": "Paths were searched with the potential PET-MAD (PET-MAD-S 1.6, learned from r²SCAN without spin), with D3(BJ) added. From 2 choices of reacting atoms it relaxed 107 poses with the bonds half made, tried to climb from 13 of them to saddles, and drove the bonds from 10 other starts, and found 14 paths, repeats included. A first search, which drew the gas to the group's own site, gave a higher path. This one drew it to the bare atoms beside that site. 2 of the lowest paths were then tried in DFT. The record gives one that runs downhill from the gas if there is one, and otherwise the lowest, preferring those without side reactions. Each saddle has a negative curvature in DFT, and was followed down on both sides. A lower path, or another reaction altogether, may exist. Any barrier between the gas and the path's start wasn't searched for in DFT.", "zero_point_terms": "They are harmonic, from the vibrations of 13 atoms at and around the reacting bonds, with all the others held. Each is for r²SCAN+rVV10's own states, and needn't suit a method whose value is between others.", "warnings": "The optimiser's points go through the program's interface for dynamics, which can warn of a trajectory's energy whenever the search jumps to an unrelated structure. A real change of electronic state at a given structure shows against its single point, and is then listed as a doubt."}, "known_errors": ["This sort of step hasn't been checked against measurements. Where 17 of our saddles' energies from the gas were set against experiments, mostly for small molecules on silicon and metals, r²SCAN+rVV10 was off by 0.38 eV on average (70% of their mean size), and too low in 16. On the same structures the error was 0.30 eV (55%) in rev-vdW-DF2, 0.28 eV (51%) in RPBE.", "In 94 random steps of this kind, a second search with two to four times the tries found a path more than 0.1 eV lower, or one with no barrier, in 6, where barriers averaged 1.0 eV. Six slower ones hadn't ended, and neither search can find a mechanism that wasn't among its routes.", "On our structures, mostly of non-metals, VASP's single points repeated 133 of r²SCAN+rVV10's barriers to 0.008 eV on average (1% of their mean size), and 159 reaction energies to 0.012 eV (1%). A finer k-mesh moved such values by under 0.01 eV on average (under 1%), and by 0.17 eV at most.", "Energies are electronic ones, extrapolated to no smearing, with no zero-point, thermal or entropy terms and no spin–orbit coupling. They hold for this slab and coverage, and the slab's size wasn't varied for this case."], "doubts": ["Some of these results are doubtful; see the notes after them."], "reacting_bonds": {"site_and_mechanism": "the molecule's H atom bonds to the surface group's Cl atom, and the rest of the molecule stays on the surface", "bonds_to_form": ["H128–Cl126"], "bonds_to_break": ["P127–H128"], "pairs_that_the_search_drew_together": ["P127–In17"], "bonds_free_to_break_or_stay": ["In14–Cl126"]}, "outcome": "One saddle was found on the path. The path's largest rise is from the path's start to the products apart.", "values": [{"quantity": "barrier", "definition": "The energy of the saddle less that of the path's start.", "eV": {"r²SCAN+rVV10": 1.33, "HSE06-D3(BJ)": 1.33, "rev-vdW-DF2": 1.18, "RPBE": 1.25}, "agreement": "The slab's 3 methods with dispersion span 0.15 eV, or 11% of r²SCAN+rVV10's value.", "zero_point_term_to_add_eV": {"r²SCAN+rVV10": -0.08}}, {"quantity": "saddle's energy from the gas", "definition": "The energy of the saddle less that of the reactants apart. It's negative where the saddle lies below the gas's level.", "eV": {"r²SCAN+rVV10": 0.5, "HSE06-D3(BJ)": 0.36, "rev-vdW-DF2": 0.52, "RPBE": 1.07}, "agreement": "The slab's 3 methods with dispersion agree on the sign, and span 0.16 eV, or 32% of r²SCAN+rVV10's value. RPBE, without dispersion, has the same sign as r²SCAN+rVV10.", "zero_point_term_to_add_eV": {"r²SCAN+rVV10": -0.01}}, {"quantity": "reverse barrier", "definition": "The energy of the saddle less that of the path's end.", "eV": {"r²SCAN+rVV10": 0.0, "HSE06-D3(BJ)": -0.01, "rev-vdW-DF2": 0.01, "RPBE": 0.01}, "agreement": "The slab's 3 methods with dispersion lie on both sides of zero, and span 0.02 eV.", "zero_point_term_to_add_eV": {"r²SCAN+rVV10": 0.0}}, {"quantity": "largest rise", "definition": "Each method's own largest rise from one state to a later one, between the reactants and the products, among the states that it calculated. In r²SCAN+rVV10 it's from the path's start to the products apart.", "eV": {"r²SCAN+rVV10": 1.94, "HSE06-D3(BJ)": 1.98, "rev-vdW-DF2": 1.69, "RPBE": 1.31}, "agreement": "The slab's 3 methods with dispersion span 0.29 eV, or 15% of r²SCAN+rVV10's value.", "zero_point_term_to_add_eV": {"r²SCAN+rVV10": -0.1}}, {"quantity": "adsorption energy", "definition": "The energy of the path's start less that of the reactants apart. It's negative where the gas binds, before it reacts. Only places near the reacting sites were searched.", "eV": {"r²SCAN+rVV10": -0.83, "HSE06-D3(BJ)": -0.97, "rev-vdW-DF2": -0.66, "RPBE": -0.18}, "agreement": "The slab's 3 methods with dispersion agree on the sign, and span 0.31 eV, or 37% of r²SCAN+rVV10's value. RPBE, without dispersion, has the same sign as r²SCAN+rVV10.", "zero_point_term_to_add_eV": {"r²SCAN+rVV10": 0.07}}, {"quantity": "reaction energy", "definition": "The energy of the products apart less that of the reactants apart. It's negative where the step releases energy. The surface after was relaxed from this path's end, and may not be in its lowest form.", "eV": {"r²SCAN+rVV10": 1.11, "HSE06-D3(BJ)": 1.02, "rev-vdW-DF2": 1.03, "RPBE": 1.13}, "agreement": "The slab's 3 methods with dispersion agree on the sign, and span 0.09 eV, or 8% of r²SCAN+rVV10's value. RPBE, without dispersion, has the same sign as r²SCAN+rVV10.", "zero_point_term_to_add_eV": {"r²SCAN+rVV10": -0.03}}, {"quantity": "reaction energy to the lowest product found", "definition": "The same equation's energy, to the lowest product of a separate search over sites and conformers, which a learned potential proposed and DFT relaxed. This case's series take this value. In it In11 is bonded to As2, As23 and As27; In14 is bonded to P127, As31, As27 and As4; P127 is bonded to H130, H129 and In14.", "eV": {"r²SCAN+rVV10": 0.69, "HSE06-D3(BJ)": 0.58, "rev-vdW-DF2": 0.63, "RPBE": 0.72}, "agreement": "The slab's 3 methods with dispersion agree on the sign, and span 0.11 eV, or 16% of r²SCAN+rVV10's value. RPBE, without dispersion, has the same sign as r²SCAN+rVV10."}, {"quantity": "reaction energy before anything leaves", "definition": "The energy of the path's end less that of the reactants apart.", "eV": {"r²SCAN+rVV10": 0.49, "HSE06-D3(BJ)": 0.37, "rev-vdW-DF2": 0.52, "RPBE": 1.06}, "agreement": "The slab's 3 methods with dispersion agree on the sign, and span 0.15 eV, or 31% of r²SCAN+rVV10's value. RPBE, without dispersion, has the same sign as r²SCAN+rVV10.", "zero_point_term_to_add_eV": {"r²SCAN+rVV10": -0.01}}, {"quantity": "desorption energy of what leaves", "definition": "The energy of the products apart less that of the path's end. It includes the surface's relaxation afterwards, and no barrier to it was searched for.", "eV": {"r²SCAN+rVV10": 0.62, "HSE06-D3(BJ)": 0.65, "rev-vdW-DF2": 0.51, "RPBE": 0.07}, "agreement": "The slab's 3 methods with dispersion agree on the sign, and span 0.14 eV, or 23% of r²SCAN+rVV10's value. RPBE, without dispersion, has the same sign as r²SCAN+rVV10.", "zero_point_term_to_add_eV": {"r²SCAN+rVV10": -0.02}}], "rate_constants": {"about": "log₁₀ of rates in s⁻¹ over one saddle at one site, by harmonic transition-state theory. Each takes its method's energies, and r²SCAN+rVV10's quantum vibrations of the atoms that the zero-point terms cover, with those under 50 cm⁻¹ raised to that. The spread is that of the methods with dispersion. It isn't the whole error, since tunnelling, other paths, anharmonic motion and the other atoms' entropy are left out. None is given where a barrier is too low for the theory, or from a molecule that the method binds by under 3kT. They haven't been checked against measurements, and aren't rates of growth or etching.", "tables": [{"of": "From the gas over the saddle. It's for a free site and an ideal gas at 1 Torr, and holds while adsorbed molecules mostly desorb again. None is given where they would mostly fill the site. The products lie above this saddle, so the whole step can be far slower.", "rates": [{"celsius": 400, "log10_per_second": {"r²SCAN+rVV10": -1.1, "HSE06-D3(BJ)": -0.1, "rev-vdW-DF2": -1.3, "RPBE": -5.4}, "spread_in_decades": 1.2}, {"celsius": 550, "log10_per_second": {"r²SCAN+rVV10": -0.3, "HSE06-D3(BJ)": 0.5, "rev-vdW-DF2": -0.5, "RPBE": -3.8}, "spread_in_decades": 1.0}, {"celsius": 700, "log10_per_second": {"r²SCAN+rVV10": 0.3, "HSE06-D3(BJ)": 1.0, "rev-vdW-DF2": 0.2, "RPBE": -2.7}, "spread_in_decades": 0.8}]}, {"of": "From the path's start over the saddle. The molecule can desorb instead, so this doesn't rank gases by how readily they react. The products lie above this saddle, so the whole step can be far slower.", "rates": [{"celsius": 400, "log10_per_second": {"r²SCAN+rVV10": 3.5, "HSE06-D3(BJ)": 3.5, "rev-vdW-DF2": 4.6, "RPBE": null}, "spread_in_decades": 1.1}, {"celsius": 550, "log10_per_second": {"r²SCAN+rVV10": 5.2, "HSE06-D3(BJ)": 5.2, "rev-vdW-DF2": 6.1, "RPBE": null}, "spread_in_decades": 0.9}, {"celsius": 700, "log10_per_second": {"r²SCAN+rVV10": 6.5, "HSE06-D3(BJ)": 6.4, "rev-vdW-DF2": 7.2, "RPBE": null}, "spread_in_decades": 0.8}]}]}, "states": {"about": "All of these are r²SCAN+rVV10's, unless a key names another method. An atom's number is its place in the cell, and a bonded neighbour is any atom within about 1.3 times the sum of the covalent radii, which at a saddle can be a mere contact. Energies count from the surface before the step, with any arriving gas far away. An imaginary wavenumber is from DFT's curvature along a direction that the optimiser's model gave, so its size is a lower limit. Stiff vibrations are the harmonic ones above 1300 cm⁻¹, of the atoms around the reacting bonds alone. Bader's charges are left out where their basins were doubtful, and on a slab with covalent bonds between like atoms, where their signs can mislead. Löwdin's are on another scale, and are too positive by the electrons that their orbitals miss, as their mean shows. A slab's gap and edges are those of the whole thin slab at its k-points, surface states and underside included, so they aren't the material's own. Those points omit Γ, so they can overstate even the slab's gap, and serve only to compare states. Where a molecule has no bound empty level, its LUMO is a state of its box. The dipole is the whole cell's, and is positive where its positive end is on top.", "in_order": [{"state": "the surface before the step", "is": "a minimum", "lengths_Å": {"In14–Cl126": 2.38}, "stiff_vibrations_per_cm": [2196], "bonded_neighbours_Å": {"In14": "Cl126 2.38, As31 2.63, As27 2.66, As4 2.69", "In17": "As31 2.60, As6 2.60, As35 2.64", "Cl126": "In14 2.38"}, "loewdin_charges_e": {"In14": 0.46, "In17": 0.39, "Cl126": -0.37, "mean of all atoms": 0.03}, "gap_eV": {"r²SCAN+rVV10": 1.12, "HSE06-D3(BJ)": 1.49}, "band_edges_from_the_vacuum_eV": {"r²SCAN+rVV10": {"highest_filled": -5.29, "lowest_empty": -4.16}, "HSE06-D3(BJ)": {"highest_filled": -5.48, "lowest_empty": -3.99}}, "dipole_e_Å": -0.68}, {"state": "the arriving gas", "is": "a molecule of PH₃", "lengths_Å": {"P127–H128": 1.42}, "stiff_vibrations_per_cm": [2395, 2403, 2405], "bonded_neighbours_Å": {"P127": "H128 1.42, H129 1.42, H130 1.42", "H128": "P127 1.42"}, "loewdin_charges_e": {"P127": 0.06, "H128": 0.04, "mean of all atoms": 0.05}, "homo_lumo_gap_eV": {"r²SCAN+rVV10": 6.77, "HSE06-D3(BJ)": 6.92}}, {"state": "the path's start", "is": "a minimum", "energy_eV": -0.83, "lengths_Å": {"H128–Cl126": 2.64, "P127–H128": 1.41, "P127–In17": 2.73, "In14–Cl126": 2.4}, "stiff_vibrations_per_cm": [2192, 2413, 2443, 2452], "bonded_neighbours_Å": {"In14": "Cl126 2.40, As31 2.62, As27 2.65, As4 2.69", "In17": "As31 2.62, As6 2.63, As35 2.66, P127 2.73", "Cl126": "In14 2.40", "P127": "H128 1.41, H130 1.41, H129 1.41, In17 2.73", "H128": "P127 1.41"}, "loewdin_charges_e": {"In14": 0.44, "In17": 0.26, "Cl126": -0.39, "P127": 0.29, "H128": 0.09, "mean of all atoms": 0.03}, "gap_eV": {"r²SCAN+rVV10": 1.14, "HSE06-D3(BJ)": 1.51}, "dipole_e_Å": -0.39}, {"state": "the saddle", "is": "a saddle", "energy_eV": 0.5, "lengths_Å": {"H128–Cl126": 1.32, "P127–H128": 2.98, "P127–In17": 2.55, "In14–Cl126": 2.94}, "angles_deg": {"P127–H128–Cl126": 124, "In14–Cl126–H128": 103}, "imaginary_wavenumber_per_cm": 105, "stiff_vibrations_per_cm": [2190, 2368, 2384, 2389], "bonded_neighbours_Å": {"In14": "As31 2.57, As27 2.62, As4 2.68, Cl126 2.94", "In17": "P127 2.55, As6 2.67, As31 2.68, As35 2.72", "Cl126": "H128 1.32, In14 2.94", "P127": "H129 1.42, H130 1.42, In17 2.55", "H128": "Cl126 1.32"}, "loewdin_charges_e": {"In14": 0.38, "In17": 0.29, "Cl126": -0.08, "P127": -0.15, "H128": 0.25, "mean of all atoms": 0.03}, "gap_eV": {"r²SCAN+rVV10": 1.12, "HSE06-D3(BJ)": 1.49}, "dipole_e_Å": -0.55}, {"state": "the path's end", "is": "a minimum", "energy_eV": 0.49, "lengths_Å": {"H128–Cl126": 1.35, "P127–H128": 3.23, "P127–In17": 2.55, "In14–Cl126": 2.93}, "stiff_vibrations_per_cm": [2006, 2190, 2361, 2381], "bonded_neighbours_Å": {"In14": "As31 2.57, As27 2.63, As4 2.69, Cl126 2.93", "In17": "P127 2.55, As6 2.67, As31 2.68, As35 2.72", "Cl126": "H128 1.35, In14 2.93", "P127": "H129 1.42, H130 1.42, In17 2.55", "H128": "Cl126 1.35"}, "loewdin_charges_e": {"In14": 0.38, "In17": 0.29, "Cl126": -0.11, "P127": -0.14, "H128": 0.22, "mean of all atoms": 0.03}, "gap_eV": {"r²SCAN+rVV10": 1.12, "HSE06-D3(BJ)": 1.49}, "dipole_e_Å": -0.58}, {"state": "the surface after the step", "is": "a minimum", "lengths_Å": {"P127–In17": 2.54}, "stiff_vibrations_per_cm": [2193, 2364, 2374], "bonded_neighbours_Å": {"In14": "As31 2.57, As27 2.61, As4 2.66", "In17": "P127 2.54, As6 2.67, As31 2.68, As35 2.73", "P127": "H129 1.42, H130 1.42, In17 2.54"}, "loewdin_charges_e": {"In14": 0.4, "In17": 0.29, "P127": -0.12, "mean of all atoms": 0.03}, "gap_eV": {"r²SCAN+rVV10": 1.1, "HSE06-D3(BJ)": 1.47}, "band_edges_from_the_vacuum_eV": {"r²SCAN+rVV10": {"highest_filled": -5.22, "lowest_empty": -4.12}, "HSE06-D3(BJ)": {"highest_filled": -5.42, "lowest_empty": -3.95}}, "dipole_e_Å": -0.58}, {"state": "the leaving gas", "is": "a molecule of HCl", "lengths_Å": {"H128–Cl126": 1.28}, "stiff_vibrations_per_cm": [2972], "bonded_neighbours_Å": {"Cl126": "H128 1.28", "H128": "Cl126 1.28"}, "loewdin_charges_e": {"Cl126": -0.19, "H128": 0.28, "mean of all atoms": 0.05}, "homo_lumo_gap_eV": {"r²SCAN+rVV10": 7.77, "HSE06-D3(BJ)": 8.29}}]}, "structures": {"about": "Positions in Å of the reacting groups and the atoms that hold them, with the vacuum along +z. The slab is periodic in its plane, so two bonded atoms may be printed a cell apart. The minima and saddles are r²SCAN+rVV10's.", "the path's start": "As4 8.65 7.46 15.78; As6 8.65 9.89 16.23; In14 10.82 6.59 14.46; In17 10.47 10.58 14.46; As27 10.88 4.26 13.19; As31 10.94 8.61 12.80; As35 10.88 12.90 13.21; Cl126 12.75 6.61 15.88; P127 12.69 10.48 16.06; H128 13.20 9.19 16.28; H129 13.86 11.21 15.76; H130 12.45 10.90 17.38", "the saddle": "As4 8.68 7.48 15.78; As6 8.65 9.89 16.25; In14 10.65 6.65 14.17; In17 10.74 10.60 14.75; As27 10.91 4.24 13.18; As31 10.92 8.80 12.78; As35 10.86 12.86 13.26; Cl126 13.45 6.71 15.07; P127 12.83 10.37 16.19; H128 13.83 7.95 14.78; H129 13.44 11.57 15.73; H130 12.21 10.99 17.31", "the path's end": "As4 8.70 7.48 15.77; As6 8.66 9.89 16.25; In14 10.70 6.67 14.17; In17 10.75 10.62 14.77; As27 10.92 4.25 13.18; As31 10.92 8.82 12.78; As35 10.86 12.87 13.26; Cl126 13.51 6.82 15.00; P127 12.82 10.47 16.24; H128 13.99 7.99 14.54; H129 13.37 11.70 15.77; H130 12.14 11.09 17.33"}, "notes_on_the_results": {"doubts": ["At the saddle none of the step's own bonds is clearly forming or breaking: each is either well beyond a bond's length or little changed by the unstable mode, in which H128 moves most. So it's either a very loose saddle or that of another motion on the way, such as a group's turning. Values that rest on it are this path's, and a better path may lie lower."]}, "run_times": ["relaxations with the learned potential PET-MAD and D3(BJ) (126 atoms): 28 s on 8 vCPUs (Intel Xeon).", "search for the step's paths with the learned potential PET-MAD and D3(BJ), 2 runs (130 atoms): 907 to 5,836 s each on 16 vCPUs (Intel Xeon).", "r²SCAN+rVV10 relaxation in our DFT code, with the learned potential PET-MAD choosing the steps, 12 runs (126 to 130 atoms): 110 to 335 s each on 16 vCPUs (AMD EPYC, Intel Xeon).", "r²SCAN+rVV10 single point in our DFT code, with a search for lower electronic states, 18 runs (126 to 130 atoms): 198 to 796 s each on 16 vCPUs (AMD EPYC, Intel Xeon, Intel Xeon 6975P-C).", "r²SCAN+rVV10 relaxation of a molecule in our DFT code, with the learned potential PET-MAD choosing the steps, 4 runs (2 to 4 atoms): 12 to 22 s each on 8 vCPUs (AMD EPYC).", "r²SCAN+rVV10 single point of a molecule in our DFT code, with a search for lower electronic states, 3 runs (2 to 4 atoms): 15 to 20 s each on 8 vCPUs (AMD EPYC).", "r²SCAN+rVV10 search for saddles and their ends in our DFT code, with the learned potential PET-MAD choosing the steps, 2 runs (130 atoms): 1,146 to 12,985 s each on 16 vCPUs (AMD EPYC).", "rev-vdW-DF2 single point of a molecule in our DFT code, with a search for lower electronic states, 3 runs (2 to 4 atoms): 9 to 15 s each on 8 vCPUs (AMD EPYC, Intel Xeon).", "RPBE single point of a molecule in our DFT code, with a search for lower electronic states, 3 runs (2 to 4 atoms): 6 to 9 s each on 8 vCPUs (AMD EPYC, Intel Xeon).", "HSE06-D3(BJ) single point of a molecule in our DFT code, with a search for lower electronic states, 3 runs (2 to 4 atoms): 10 to 15 s each on 8 vCPUs (AMD EPYC, Intel Xeon).", "rev-vdW-DF2 single point in our DFT code, with a search for lower electronic states, 2 runs (126 to 128 atoms): 221 to 427 s each on 16 vCPUs (Intel Xeon).", "RPBE single point in our DFT code, with a search for lower electronic states, 2 runs (126 to 128 atoms): 275 to 300 s each on 16 vCPUs (Intel Xeon).", "HSE06-D3(BJ) single point in our DFT code, with a search for lower electronic states, 2 runs (126 to 128 atoms): 44 to 47 s each on one H100.", "rev-vdW-DF2 single points on 4 structures in our DFT code, with a search for lower electronic states, 2 runs (130 atoms): 647 to 1,494 s each on 16 vCPUs (AMD EPYC, Intel Xeon).", "RPBE single points on 4 structures in our DFT code, with a search for lower electronic states, 2 runs (130 atoms): 507 to 660 s each on 16 vCPUs (AMD EPYC).", "HSE06-D3(BJ) single points on 4 structures in our DFT code, with a search for lower electronic states, 2 runs (130 atoms): 173 to 178 s each on one H100.", "r²SCAN+rVV10 force constants by finite differences in our DFT code, 10 runs (126 to 130 atoms): 965 to 4,768 s each on 16 vCPUs (AMD EPYC, Intel Xeon, Intel Xeon 6975P-C).", "r²SCAN+rVV10 force constants by finite differences in our DFT code, 3 runs (2 to 4 atoms): 24 to 36 s each on 8 vCPUs (AMD EPYC, Intel Xeon).", "search for the lowest product with the learned potential PET-MAD and D3(BJ) (130 atoms): 388 s on 16 vCPUs (AMD EPYC)."]}